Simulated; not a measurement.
{"formula": "Sr2RuPdN", "space_group": "P4/mmm", "property": "Bader charges", "method": {"name": "r²SCAN, with Bader's analysis of the density", "program": "our DFT code", "known_error": "In our tests on over 100 crystals, our DFT code's and VASP's mean charges of an element differed by 0.01 e in the median, and by about 0.3 e at most, in perchlorates, where our DFT code's match a calculation with all the electrons."}, "notes": ["A Bader charge is not an oxidation state: in a salt it's usually smaller, and in an alloy it also counts how the atoms share the space.", "Our own script averages the atoms' charges, and gives any maximum of the density on a bond between two like atoms of a non-metal or metalloid to those atoms.", "Electrons between the atoms, as in an electride, count as an atom's unless the density has a maximum there."], "values": {"mean_charges_e": {"Sr": 1.36, "Ru": -0.17, "Pd": -1.16, "N": -1.4}, "mean_basin_volumes_Å3": {"Sr": 18.4, "Ru": 25.1, "Pd": 32.5, "N": 12.8}}, "structure": {"cell": {"a": 5.339, "c": 3.762}, "sites": [["Sr", "2e", 0, 0.5, 0.5], ["Ru", "1a", 0, 0, 0], ["Pd", "1c", 0.5, 0.5, 0], ["N", "1b", 0, 0, 0.5]], "relaxed_in": "r²SCAN", "starting_structure": "a calculated one from the Alexandria database"}, "ground_state": {"method": "r²SCAN", "program": "our DFT code", "energy_above_hull_meV_per_atom": 118, "magnetic_order": "none"}, "run_times": {"this_property": ["Our DFT code, r²SCAN single point with Bader charges (5 atoms, 800 k-points): 10 s on 4 vCPUs (AMD EPYC)."]}}